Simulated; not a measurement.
{"formula": "LiSrP", "space_group": "P6_3/mmc", "property": "elastic stiffness", "method": {"name": "r²SCAN, from the stresses under strains of about 1% with the atoms relaxed, at 0 K", "program": "dft", "known_error": "In our tests of r²SCAN on semiconductors and insulators without moments, the bulk modulus was typically 6% from the measured one (167 crystals), and the shear modulus 4%, mostly too high (57)."}, "notes": ["The constants are the independent ones, in Voigt's notation, with x along a and y in the plane of a and b.", "The first three moduli are a polycrystal's, as Hill's means of Reuss's and Voigt's bounds, and they give the sound speeds and the Debye temperature. The hydrostatic bulk modulus is a single crystal's, in the limit of zero pressure. The minimum conductivity is Cahill's estimate of what vibrations alone would carry in the same solid fully disordered, at high temperature, and isn't the crystal's.", "An elastically stable crystal can still have unstable vibrations.", "The remaining notes are on the crystal's structure and ground state.", "The gap in r²SCAN is typically 20 to 30% too narrow, by our tests."], "structure": {"cell": {"a": 4.373, "c": 8.047}, "sites": [["Li", "2c", "1/3", "2/3", 0.25], ["Sr", "2a", 0, 0, 0], ["P", "2d", "1/3", "2/3", 0.75]], "relaxed_in": "r²SCAN", "starting_structure": "a calculated one from the Materials Project"}, "values": {"bulk_modulus_GPa": 47.7, "shear_modulus_GPa": 39.8, "young_modulus_GPa": 93.4, "poisson_ratio": 0.17, "elastically_stable": true, "elastic_constants_GPa": {"C11": 110, "C12": 20.6, "C13": 23.9, "C33": 77.6, "C44": 40.1}, "density_g_per_cm3": 3.13, "hydrostatic_bulk_modulus_GPa": 47.2, "bulk_modulus_bounds_GPa": [47.2, 48.2], "shear_modulus_bounds_GPa": [39.4, 40.2], "universal_anisotropy_index": 0.13, "bulk_over_shear_modulus": 1.2, "young_moduli_along_x_y_z_GPa": [101, 101, 68.8], "linear_compressibilities_along_x_y_z_per_TPa": [5.98, 5.98, 9.2], "longitudinal_sound_speed_km_per_s": 5.68, "transverse_sound_speed_km_per_s": 3.57, "mean_sound_speed_km_per_s": 3.93, "debye_temperature_K": 416, "minimum_lattice_thermal_conductivity_W_per_m_K": 0.9}, "ground_state": {"method": "r²SCAN", "program": "dft", "energy_above_hull_meV_per_atom": 0, "magnetic_order": "none"}, "run_times": {"this_property": ["r²SCAN relaxation in a fixed cell for the elastic constants, 4 runs (6 atoms, 196 k-points): from 3 s (1 step) to 12 s (3 steps) on 4 vCPUs, summing to 28 s."]}}